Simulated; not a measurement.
{"formula": "Li4LaBi2", "space_group": "P4_2/mnm", "property": "band gap", "method": {"name": "HSE06, without phonons or spin–orbit coupling", "program": "dft", "known_error": "In our tests HSE06 closed several narrow gaps, of up to 0.3 eV, and an optical one of 0.75 eV. A zero can also be false where the real crystal has a lower symmetry."}, "caution": "Some of these results are doubtful; see the notes after them.", "structure": {"cell": {"a": 8.483, "c": 4.609}, "sites": [["Li", "8i", 0.161, 0.5973, 0], ["La", "2a", 0, 0, 0], ["Bi", "4f", 0.2882, 0.2882, 0]], "relaxed_in": "r²SCAN", "starting_structure": "a calculated one from the Alexandria database"}, "values": {"band_gap_eV": 0.0}, "ground_state": {"method": "r²SCAN", "program": "dft", "energy_above_hull_meV_per_atom": 30, "band_gap_eV": 0.0, "band_gap_with_spin_orbit_eV": 0.0, "magnetic_order": "ferromagnetic"}, "notes_on_the_results": {"notes": ["HSE06 loses the moments that r²SCAN has, so its result is for a state without any.", "The remaining notes are on the crystal's structure and ground state.", "DFT often gives a metal weak moments that the real one lacks, so this one's may not be real."]}, "run_times": {"this_property": ["HSE06 single point with band energies (14 atoms, 54 k-points, bands at 9 k-points, spin-polarised): 76 s on 16 vCPUs (Intel Xeon)."]}}